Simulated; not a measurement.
{"formula": "Au2PtIn", "space_group": "P4/mmm", "property": "plasma frequency and Fermi velocity", "method": {"name": "r²SCAN", "program": "The DFT code and BoltzTraP2 26.3.1", "known_error": "In our tests on 28 metals, its plasma frequencies missed the measured ones by 13% in the median and were mostly too high, most of all in the magnets Fe and FeSn, at 1.7 and 2.6 times the measured."}, "notes": ["BoltzTraP2 interpolated the bands from 270 irreducible k-points. The sums over the Fermi surface are at 300 K, without spin–orbit coupling. The plasma frequency is Drude's, unscreened. All electrons are taken to have one mean free path λ, which isn't calculated. Correlations that make electrons heavier are left out."], "values": {"plasma_frequency_eV": 6.61, "rms_fermi_velocity_1e5_m_per_s": 7.56, "resistivity_times_mean_free_path_1e-16_ohm_m2": 9.7, "lowest_plasma_frequency_eV": 5.57, "highest_plasma_frequency_eV": 7.08, "resistivity_times_mean_free_path_along_best_axis_1e-16_ohm_m2": 9.34, "resistivity_times_mean_free_path_along_worst_axis_1e-16_ohm_m2": 10.5}, "structure": {"cell": {"a": 4.088, "c": 4.188}, "sites": [["Au", "2e", 0, 0.5, 0.5], ["Pt", "1a", 0, 0, 0], ["In", "1c", 0.5, 0.5, 0]], "relaxed_in": "r²SCAN", "starting_structure": "a calculated one from the Alexandria database"}, "ground_state": {"method": "r²SCAN", "program": "dft", "energy_above_hull_meV_per_atom": 86, "magnetic_order": "none"}, "notes_on_the_results": {"notes": ["The plasma frequency is 7.08 eV in the ab plane and 5.57 along c, with a root mean square of 6.61. On their own k-mesh, these sums have 0.51 states per eV and atom at the Fermi level.", "The resistivity times λ is 9.34 × 10⁻¹⁶ Ω m² in the ab plane and 10.5 along c, with a harmonic mean of 9.70."]}, "run_times": {"this_property": ["r²SCAN single point with band energies, 3 runs (4 atoms, 588 k-points): from 7 s (bands at 112 k-points) to 20 s (bands at 320 k-points) on 4 vCPUs (Intel Xeon), summing to 36 s.", "BoltzTraP2, band interpolation and Boltzmann transport, 2 runs (4 atoms): 6 s (2 bands, 112 irreducible k-points) and 8 s (3 bands, 270 irreducible k-points) on 4 vCPUs (AMD EPYC).", "Together these used 3.3 vCPU-minutes."]}}